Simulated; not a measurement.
{"series": "Single impacts of H at 5 eV on fluorinated monoclinic HfO₂(-111), with 18.3 F per nm², along the normal", "what_changes": "the aim", "about": "These values are gathered from the members' own records, and the series may have further members that aren't given here. A pair of members is compared in the methods that have both. The methods disagree on it if two put it in opposite orders, each by more than any stated margin, and it's otherwise too close to tell if one is within that margin. Signs are counted likewise. A percentage is null where the mean size is within the margin. Agreement between methods doesn't show that they're right.", "quantities": [{"quantity": "the share of its energy that the projectile takes away, in %", "methods_and_checks": ["Each value is from one trajectory of a neutral atom into a slab at rest, by Born–Oppenheimer dynamics in VASP in the functional that is named. It hasn't been checked against measurements. The periodic cells are small, which can change what leaves and the damage. Such cells were tested against much larger ones with Ar, on a learned potential. Where either cell lost an atom off its top, both lost as many in about 70%. The counts of broken bonds differed by 28% of their mean. Bonds are judged by distance."], "members": [{"member": "a point 0.1 Å from the highest Hf atom", "note": "In r²SCAN: The H is reflected, and keeps 4.27 eV (85.4% of its energy). Nothing else leaves within 103 fs. No bond is left broken or new. Its own record lists a doubt.", "r²SCAN": 85.4}, {"member": "point 1 of an evenly scattered sequence", "note": "In r²SCAN: The H stays, and once relaxed lies 1.9 Å beneath the host's top, bonded to 1 O (1.01 Å). Nothing leaves within 239 fs. Once relaxed, atoms of the slab that have moved by over 1 Å: none. The furthest move is 0.75 Å. Bonds between its remaining atoms that are broken: 1 Hf–F. New ones: none.", "r²SCAN": 0.0}]}, {"quantity": "the projectile's greatest depth beneath the host's highest atom, in Å", "methods_and_checks": ["Each value is from one trajectory of a neutral atom into a slab at rest, by Born–Oppenheimer dynamics in VASP in the functional that is named. It hasn't been checked against measurements."], "members": [{"member": "a point 0.1 Å from the highest Hf atom", "note": "Its own record lists a doubt.", "r²SCAN": -1.38}, {"member": "point 1 of an evenly scattered sequence", "r²SCAN": 2.94}]}, {"quantity": "the greatest kinetic energy of any of the slab's atoms, in eV", "methods_and_checks": ["Each value is from one trajectory of a neutral atom into a slab at rest, by Born–Oppenheimer dynamics in VASP in the functional that is named. It hasn't been checked against measurements."], "members": [{"member": "a point 0.1 Å from the highest Hf atom", "note": "Its own record lists a doubt.", "r²SCAN": 0.46}, {"member": "point 1 of an evenly scattered sequence", "r²SCAN": 0.31}]}, {"quantity": "the potential energy at the step with the greatest force on the projectile, in eV", "methods_and_checks": ["Single points in VASP on structures from one r²SCAN trajectory for each member, counted from the slab at rest and the projectile far away. All the methods share those structures, and what an impact leaves is partly chance, so their agreement doesn't make a jump between members a trend. No such energy has been checked against a measurement."], "members": [{"member": "a point 0.1 Å from the highest Hf atom", "note": "Its own record lists a doubt.", "r²SCAN": 2.81, "r²SCAN+rVV10": 2.77, "PBEsol": 2.64, "RPBE": 3.15}, {"member": "point 1 of an evenly scattered sequence", "r²SCAN": 3.24, "r²SCAN+rVV10": 3.18, "PBEsol": 2.87, "RPBE": 3.46}], "agreement": {"margin": 0.2, "all methods": {"on_each_member's_sign": {"agree": 2, "disagree": 0}, "on_each_pair's_order": {"agree": 1, "disagree": 0}}, "r²SCAN+rVV10 against r²SCAN": {"on_each_member's_sign": {"agree": 2, "disagree": 0}, "on_each_pair's_order": {"agree": 1, "disagree": 0}, "mean_difference": -0.05, "mean_absolute_difference_as_percent_of_the_mean_size": 1.7, "mean_absolute_difference_in_changes_between_members_as_percent_of_their_mean_size": 4.7}, "PBEsol against r²SCAN": {"on_each_member's_sign": {"agree": 2, "disagree": 0}, "on_each_pair's_order": {"agree": 1, "disagree": 0}, "mean_difference": -0.27, "mean_absolute_difference_as_percent_of_the_mean_size": 8.9, "mean_absolute_difference_in_changes_between_members_as_percent_of_their_mean_size": 46.5}, "RPBE against r²SCAN": {"on_each_member's_sign": {"agree": 2, "disagree": 0}, "on_each_pair's_order": {"agree": 1, "disagree": 0}, "mean_difference": 0.28, "mean_absolute_difference_as_percent_of_the_mean_size": 9.3, "mean_absolute_difference_in_changes_between_members_as_percent_of_their_mean_size": 27.9}}}]}